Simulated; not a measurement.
{"formula": "Rb3U3ZrS8", "space_group": "R-3m", "property": "electric field gradients and quadrupole couplings", "method": {"name": "r²SCAN+rVV10", "program": "dft", "known_error": "In our tests on 74 crystals, none a known magnet or with a U, 83 quadrupole couplings lay typically 10% from the measured ones, but small ones can be far off, and in four salts with nearly degenerate d orbitals Fe's Mössbauer splittings were mostly 1.6 to 3 times too large."}, "notes": ["The gradients are for atoms at rest. Vzz is the tensor's principal value of largest size. A coupling is the size of eQVzz/h, for the isotope's tabulated quadrupole moment Q (Stone, IAEA, INDC(NDS)-0833, 2021). A site's number counts its element's sites in the structure's order.", "Spin–orbit coupling is left out, which can move the gradients at and beside U. In our tests it moved some heavy elements' by next to nothing, and Bi's in Bi₂Se₃ by over half.", "The gradients are those of the magnetic state, whose order, uneven filling of the orbitals or slight distortion can give a site a gradient or an asymmetry that the structure's symmetry forbids. Where it makes a site's atoms differ, the largest is given. An NQR line leaves out the hyperfine field of that order, which would split it.", "The remaining notes are on the crystal's structure and ground state.", "A partly filled 5f shell has several states in r²SCAN, and a calculation can end in one that is up to 0.1 eV per atom above the lowest, with another gap and another ranking of the magnetic orders.", "The ground state's moments on uranium are the spins alone, without the orbital moments that spin–orbit coupling brings. The real moments on uranium, and their order, may be quite different, or they may vanish.", "r²SCAN puts the filled 5f levels of uranium too high and the empty ones too low, which can close a gap, and then makes its magnetic order unreliable.", "r²SCAN+rVV10 can give a metal moments that are too large, or that the real one lacks, and can choose the wrong order."], "caution": "Some of these results are doubtful; see the notes after them.", "structure": {"cell": {"a": 7.966, "c": 23.47}, "sites": [["Rb", "9d", 0.5, 0, 0.5], ["U", "9e", 0.5, 0, 0], ["Zr", "3a", 0, 0, 0], ["S", "6c", 0, 0, 0.2662], ["S", "18h", 0.1574, 0.8426, 0.0631]], "relaxed_in": "r²SCAN+rVV10", "starting_structure": "a calculated one from the Alexandria database"}, "values": {"sites": {"Rb": {"Vzz_1e21_V_per_m2": -6.55, "asymmetry": 0.26, "Vzz_axis": "along c", "isotope": "87Rb", "quadrupole_coupling_size_MHz": 21.2, "highest_NQR_line_MHz": 10.7}, "U": {"Vzz_1e21_V_per_m2": null}, "Zr": {"Vzz_1e21_V_per_m2": -0.02}, "S1": {"Vzz_1e21_V_per_m2": 0.46, "asymmetry": 0.0, "isotope": "33S", "quadrupole_coupling_size_MHz": 0.774, "highest_NQR_line_MHz": 0.387}, "S2": {"Vzz_1e21_V_per_m2": 1.93, "asymmetry": 0.17, "isotope": "33S", "quadrupole_coupling_size_MHz": 3.23, "highest_NQR_line_MHz": 1.62}}}, "ground_state": {"method": "r²SCAN+rVV10", "program": "dft", "energy_above_hull_meV_per_atom": 18, "magnetic_order": "ferromagnetic", "kind_of_order_is_decided_in_this_method": false}, "notes_on_the_results": {"notes": ["In 10²¹ V/m², Vzz comes out as +13.2 (asymmetry 0.15) at U. That isn't given as a value, since the f shell may be partly filled, and this calculation can't be relied on for which of its orbitals are filled.", "At Zr, S1 and S2, a coarser mesh of k-points may change the gradient by up to a quarter, or by 0.04 × 10²¹ V/m² where it is small.", "At Zr the asymmetry comes out as 0.00, and 91Zr's coupling and highest NQR line as 0.067 and 0.02 MHz. Only Vzz is given as a value, and it shows only that the gradient is near zero, since in a metal so small a one may be mostly the k-mesh's noise.", "The remaining notes are on the crystal's structure and ground state.", "The magnetic order is undecided, since the lowest states are too close to rank with confidence.", "The ground state's bands, in r²SCAN+rVV10, touch or overlap only slightly, and that functional can close a real gap."]}, "run_times": {"this_property": ["r²SCAN+rVV10 single point with electric field gradients, 2 runs (15 atoms, spin-polarised): 2.6 min (245 k-points) and 3.3 min (448 k-points) on 16 vCPUs (Intel Xeon)."]}}